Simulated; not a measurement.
{"formula": "Cu(PF6)F", "space_group": "Imma", "property": "altermagnetism and spin splitting", "method": {"name": "r²SCAN+U (U = 3 eV on Cu)", "program": "dft", "known_error": "Its classing of a given order agreed with a second analysis for all 137 antiferromagnets in our tests, and r²SCAN overstated the largest splitting by 40% in the one metal that we set against photoemission (Yang et al., arXiv:2405.12575)."}, "notes": ["These values belong to the calculated collinear order, which may well not be the real one, and another order would have others.", "The remaining notes are on the crystal's structure and ground state.", "In our tests on five chlorides and bromides, the gap in r²SCAN with a U was up to 1.5 eV too narrow. We have tested no fluoride, whose gap may be several eV too narrow.", "r²SCAN+U can choose the wrong magnetic order, or give one to a crystal that really has none."], "caution": "Some of these results are doubtful; see the notes after them.", "structure": {"cell": {"a": 6.822, "b": 10.39, "c": 6.559}, "sites": [["Cu", "4c", 0.25, 0.25, 0.25], ["P", "4a", 0, 0, 0], ["F", "4e", 0, 0.25, 0.3568], ["F", "8h", 0, -0.0208, 0.2381], ["F", "16j", 0.1703, 0.1105, 1.0232]], "relaxed_in": "r²SCAN+U (U = 3 eV on Cu)", "starting_structure": "a calculated one from the Open Quantum Materials Database"}, "values": {"is_altermagnet": true, "largest_spin_moment_within_a_sphere_μB": 0.8, "wave_type": "d", "mean_splitting_in_the_top_1_eV_of_filled_states_eV": 0.03, "mean_splitting_in_the_bottom_1_eV_of_empty_states_eV": 0.015, "largest_splitting_in_those_filled_states_eV": 0.237, "is_clearly_below_other_sorts_of_order": false, "best_other_order_less_best_altermagnet_meV_per_magnetic_atom": 0.0}, "ground_state": {"method": "r²SCAN+U", "program": "dft", "energy_above_hull_meV_per_atom": 13, "magnetic_order": "antiferromagnetic"}, "notes_on_the_results": {"notes": ["In the calculated order, spins are opposed in all of the Cu–Cu pairs at 3.41 Å. The real crystal's pattern can be another.", "It is an altermagnet, of d-wave type. No translation or inversion takes one spin's atoms to the other's, but a twofold rotation does. So the two spins' bands are split, with a sign that changes across two surfaces through Γ. Of the orders that were searched, the best that isn't an altermagnet lies within 0.5 meV per Cu of it, which is too close to rank. That compares the best order of each sort on the structure and k-points of the search's rougher runs, and so leaves out what each gains by relaxing. An order that alternates from cell to cell is no altermagnet. For each of the 4 distinct ways to double the cell, the one that is most like this order was also run, with no atom moved from this order's own relaxed structure. The lowest of those, which alternates across the (011) planes, lies within 0.5 meV per Cu of it, which is too close to rank. The energy that is given for the best other order counts the lowest of the doubled cells too.", "The splittings leave out spin–orbit coupling, and are between each band and the same band of the other spin at its k-point. A mean splitting is over a mesh of 1,009 k-points that is skewed to keep off the planes where symmetry allows no splitting. The largest splitting found in the top 1 eV of the filled states is 0.24 eV, between −0.61 and −0.37 eV from the valence top, at the zone-boundary point k = (0.5, 0, 0.5). Bands are paired in order of energy, which understates a splitting where they cross. Here k is in the reciprocal axes of the conventional cell.", "The remaining notes are on the crystal's structure and ground state.", "The crystal's relaxation moved far from the starting structure."]}, "run_times": {"this_property": ["r²SCAN+U single point with band energies, 2 runs (18 atoms, 180 k-points, bands at 252 k-points, spin-polarised): 52 to 54 s each on 16 vCPUs (AMD EPYC).", "r²SCAN+U single point, 5 runs (spin-polarised): from 16 s (18 atoms, 128 k-points) to 31 s (36 atoms, 64 k-points) on 16 vCPUs (AMD EPYC), summing to 1.8 min.", "Together these used 57 vCPU-minutes."]}}